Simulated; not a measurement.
{"formula": "CrNiPt2", "space_group": "P4/mmm", "property": "magnetocrystalline anisotropy and orbital moments", "method": {"name": "r²SCAN with spin–orbit coupling, in the projected form, by second variation, summed by tetrahedra", "program": "dft", "known_error": "On 20 ferromagnetic metals in our tests, given their measured structures and orders, it had the measured easy direction for 16 and the anisotropy constant within a factor of two for 10, but another order can reverse its sign. r²SCAN has no unique form for spins that can tilt. On 60 random magnets with small cells, in the DFT code but with smearing, older PAW data and coarser k-meshes, the spin–orbit part in its multicollinear form, which we trust less, differed from the projected form's by a median of 21%, and had the other sign for 6. In the projected form, second variation came within 10% of self-consistent runs for 56 of the 58 of those that had both."}, "notes": ["With so heavy an element, second variation can be a third off a self-consistent result.", "The anisotropy is for 0 K, and includes the dipolar energy. We haven't tested the orbital moments against measurements.", "The remaining notes are on the crystal's structure and ground state.", "r²SCAN puts the magnetic metals Cr, Fe and Co too low in energy beside many of their compounds, so one that has been made can seem unstable, most of all where that element is among its competing phases.", "r²SCAN can give a metal moments that are too large, or that the real one lacks, and can choose the wrong order."], "values": {"anisotropy_constant_MJ_per_m3": -12.6, "anisotropy_energy_meV_per_magnetic_atom": -2.1, "easy_plane_at_right_angles_to": "c", "direction_is_clear_of_the_k_point_error": true, "field_that_turns_it_out_of_the_plane_T": 37, "spin_magnetisation_T": 0.85, "orbital_moments_μB": {"spins along c": {"Cr": 0.05, "Ni": 0.022, "Pt": -0.012}, "spins along a": {"Cr": 0.097, "Ni": 0.006, "Pt": -0.02}}}, "structure": {"cell": {"a": 3.845, "c": 3.696}, "sites": [["Cr", "1a", 0, 0, 0], ["Ni", "1c", 0.5, 0.5, 0], ["Pt", "2e", 0, 0.5, 0.5]], "relaxed_in": "r²SCAN", "starting_structure": "a calculated one from the Alexandria database"}, "ground_state": {"method": "r²SCAN", "program": "dft", "energy_above_hull_meV_per_atom": 28, "magnetic_order": "ferromagnetic"}, "notes_on_the_results": {"notes": ["Spin–orbit coupling is added to the collinear state by second variation. In r²SCAN the spin moments within atomic spheres are Cr 2.99, Ni 0.78, Pt 0.09 μB. The magnetic atoms are taken to be those of Cr and Ni.", "The spins lie in the plane at right angles to c. Along c they cost 2.15 meV per magnetic atom more, so K = −12.58 MJ/m³, to within about 0.46 from the k-points and how they are summed.", "In meV per magnetic atom, the energy along a less that along c is made of −2.13 from spin–orbit coupling in second variation with smearing, +0.00 from removing the smearing and −0.01 from the dipolar fields between the atoms (without a sample's shape). Half the change in each element's spin–orbit energy is Cr +0.23, Ni +0.30, Pt −2.51. That splits what two elements cause together equally between them, and would add up to the first part if second order were exact.", "Orbital moments are means over a site's atoms, projected on orthogonalised (Löwdin) atomic orbitals, in second variation, and positive where parallel to the atom's spin.", "As a magnet it has no easy axis, and so no magnetic hardness.", "The dipolar part is summed over the spin density of the run without spin–orbit coupling. It leaves out each atom's field on itself, taking an atom to be all the points that lie nearest to it.", "In its projected form, r²SCAN sees the spin density only along the direction that is being tested, so a tilt of the spins away from that direction has no exchange field.", "The finest k-mesh has 5,488 points. The directions' energies are summed on it by tetrahedra, which have no smearing but converge more slowly with the k-mesh. The density, the spin and orbital moments and the elements' shares have a Gaussian smearing of 0.1 eV. The PAW data and the cutoff, of 627 eV, are the defaults of the DFT code."]}, "run_times": {"this_property": ["r²SCAN single point (4 atoms, 686 k-points, spin-polarised): 12 s on 4 vCPUs (Intel Xeon).", "NumPy and SciPy, dipolar sum over the spin density: 2 s on 4 vCPUs (Intel Xeon).", "r²SCAN single point with force-theorem magnetic anisotropy, continued from the converged state (4 atoms, 686 k-points, 5,488-point k-mesh for the non-self-consistent bands, spin-polarised): 2.0 min on 4 vCPUs (Intel Xeon).", "Together these used 8.8 vCPU-minutes."]}}